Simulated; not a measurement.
{"formula": "CsNaSeF6", "space_group": "P312", "property": "effective masses", "method": {"name": "r²SCAN without spin–orbit coupling or phonons, as the bare bands' conductivity masses, averaged over each edge's carriers at 300 K", "program": "The DFT code and BoltzTraP2 26.3.1", "known_error": "We have no test on bands as narrow as its holes', whose masses depend strongly on the functional, and whose real carriers often hop as small polarons, while in our tests the electrons' masses of 12 semiconductors were 8% off HSE06's."}, "notes": ["A carrier's mass is the harmonic mean over directions.", "The distance to the next band is the least at one k-point, among the states within 0.1 eV of the edge.", "Coordinates of k are in the reciprocal axes of the conventional cell.", "The remaining notes are on the crystal's structure and ground state.", "The gap of a halide in r²SCAN is typically 25 to 35% too narrow, by our tests."], "values": {"electron_mass_mₑ": 2.1, "electron_masses_by_direction_mₑ": {"in the ab plane": 2.1, "along c": 2.2}, "electron_density_of_states_mass_mₑ": 2.0, "effective_density_of_conduction_states_at_300_K_per_cm3": 7.1e+19, "conduction_bottom_at": "A", "distance_to_the_next_conduction_band_eV": 0.29, "hole_mass_mₑ": 13, "hole_masses_by_direction_mₑ": {"in the ab plane": 14, "along c": 10}, "hole_density_of_states_mass_mₑ": 12, "effective_density_of_valence_states_at_300_K_per_cm3": 1.1e+21, "valence_top_at": "near k = (0.66, −0.32, 0.2)", "distance_to_the_next_valence_band_eV": 2.21}, "structure": {"cell": {"a": 5.761, "c": 6.33}, "sites": [["Cs", "1a", 0, 0, 0], ["Na", "1d", "1/3", "2/3", 0.5], ["Se", "1f", "2/3", "1/3", 0.5], ["F", "6l", 0.4015, 0.0449, 0.6761]], "relaxed_in": "r²SCAN", "starting_structure": "a calculated one from the Alexandria database"}, "ground_state": {"method": "r²SCAN", "program": "dft", "energy_above_hull_meV_per_atom": 75, "magnetic_order": "none"}, "run_times": {"this_property": ["r²SCAN single point with band energies, 3 runs (9 atoms, 4×4×4 k-mesh): from 9 s (bands at 1 k-point) to 26 s (bands at 44 k-points) on 4 vCPUs (Intel Xeon), summing to 54 s.", "r²SCAN single point with band energies, 2 runs (9 atoms, 4×4×4 k-mesh, bands at 320 k-points): 10 to 13 s each on 16 vCPUs (AMD EPYC).", "BoltzTraP2, band interpolation and Boltzmann transport (9 atoms, 4 bands, 115 irreducible k-points): 4 s on 4 vCPUs (Intel Xeon).", "Together these used 10 vCPU-minutes."]}}